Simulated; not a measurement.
{"series": "Ions by the loss of O from SOClₙ, in the gas", "what_changes": "the number of Cl ligands, n", "about": "These values are gathered from the members' own records, and the series may have further members that aren't given here. A pair of members is compared in the methods that have both. The methods disagree on it if two put it in opposite orders, each by more than any stated margin, and it's otherwise too close to tell if one is within that margin. Signs are counted likewise. A percentage is null where the mean size is within the margin. Agreement between methods doesn't show that they're right.", "quantities": [{"quantity": "the threshold at 0 K of dissociative attachment, with the electron on what is lost, in eV", "methods_and_checks": ["A threshold is the least energy that an electron has to bring for the parts at rest, with no barrier or resonance calculated, and a negative one means that the step gives out energy. Single points in PySCF, in a triple-zeta basis with diffuse functions (quadruple zeta for CCSD(T)), on ωB97X-D3(BJ) structures, with a shared spin–orbit shift and, unless the value is vertical, zero-point energy. A member may never have been made. Each ion has the lowest form that any start reached. Other isomers weren't searched for, and may lie lower. Thresholds of attachment aren't checked against measurements."], "members": [{"member": "e⁻ + SO → S + O⁻", "ωB97M-V": 3.93, "PBE0-D3(BJ)": 4.04, "r²SCAN-D4": 4.16, "B2GP-PLYP-D3(BJ)": 3.91, "CCSD(T)": 3.85}, {"member": "e⁻ + SOCl → SCl + O⁻", "ωB97M-V": 3.3, "PBE0-D3(BJ)": 3.43, "r²SCAN-D4": 3.54, "B2GP-PLYP-D3(BJ)": 3.32, "CCSD(T)": 3.3}, {"member": "e⁻ + SOCl2 → SCl2 + O⁻", "ωB97M-V": 2.84, "PBE0-D3(BJ)": 3.02, "r²SCAN-D4": 3.19, "B2GP-PLYP-D3(BJ)": 2.95, "CCSD(T)": 2.92}], "agreement": {"margin": 0.05, "all methods": {"on_each_member's_sign": {"agree": 3, "disagree": 0}, "on_each_pair's_order": {"agree": 3, "disagree": 0}}, "PBE0-D3(BJ) against ωB97M-V": {"on_each_member's_sign": {"agree": 3, "disagree": 0}, "on_each_pair's_order": {"agree": 3, "disagree": 0}, "mean_difference": 0.14, "mean_absolute_difference_as_percent_of_the_mean_size": 4.2, "mean_absolute_difference_in_changes_between_members_as_percent_of_their_mean_size": 6.4}, "r²SCAN-D4 against ωB97M-V": {"on_each_member's_sign": {"agree": 3, "disagree": 0}, "on_each_pair's_order": {"agree": 3, "disagree": 0}, "mean_difference": 0.273, "mean_absolute_difference_as_percent_of_the_mean_size": 8.1, "mean_absolute_difference_in_changes_between_members_as_percent_of_their_mean_size": 11.0}, "B2GP-PLYP-D3(BJ) against ωB97M-V": {"on_each_member's_sign": {"agree": 3, "disagree": 0}, "on_each_pair's_order": {"agree": 3, "disagree": 0}, "mean_difference": 0.0367, "mean_absolute_difference_as_percent_of_the_mean_size": 1.5, "mean_absolute_difference_in_changes_between_members_as_percent_of_their_mean_size": 11.9}, "CCSD(T) against ωB97M-V": {"on_each_member's_sign": {"agree": 3, "disagree": 0}, "on_each_pair's_order": {"agree": 3, "disagree": 0}, "mean_difference": 0.0, "mean_absolute_difference_as_percent_of_the_mean_size": 1.6, "mean_absolute_difference_in_changes_between_members_as_percent_of_their_mean_size": 14.7}}}, {"quantity": "the threshold at 0 K of dissociative ionisation, in eV", "methods_and_checks": ["A threshold is the least energy that an electron has to bring for the parts at rest, with no barrier or resonance calculated, and a negative one means that the step gives out energy. Single points in PySCF, in a triple-zeta basis with diffuse functions (quadruple zeta for CCSD(T)), on ωB97X-D3(BJ) structures, with a shared spin–orbit shift and, unless the value is vertical, zero-point energy. A member may never have been made. Each ion has the lowest form that any start reached. Other isomers weren't searched for, and may lie lower. The check that follows covers only the members that are marked as within it. On 16 measured thresholds of dissociative ionisation (of halomethanes, three hydrides and three carbonyls), ωB97M-V is off by a mean of 0.25 eV (2.1%), which passes the limit of 3% that was set beforehand, as do its trends."], "members": [{"member": "e⁻ + SO → S⁺ + O + 2 e⁻", "ωB97M-V": 15.79, "PBE0-D3(BJ)": 15.8, "r²SCAN-D4": 16.02, "B2GP-PLYP-D3(BJ)": 15.54, "CCSD(T)": 15.49}, {"member": "e⁻ + SOCl → SCl⁺ + O + 2 e⁻", "ωB97M-V": 14.35, "PBE0-D3(BJ)": 14.33, "r²SCAN-D4": 14.48, "B2GP-PLYP-D3(BJ)": 14.21, "CCSD(T)": 14.29}, {"member": "e⁻ + SOCl2 → SCl2⁺ + O + 2 e⁻", "ωB97M-V": 13.74, "PBE0-D3(BJ)": 13.68, "r²SCAN-D4": 13.87, "B2GP-PLYP-D3(BJ)": 13.7, "CCSD(T)": 13.81}], "agreement": {"margin": 0.05, "all methods": {"on_each_member's_sign": {"agree": 3, "disagree": 0}, "on_each_pair's_order": {"agree": 3, "disagree": 0}}, "PBE0-D3(BJ) against ωB97M-V": {"on_each_member's_sign": {"agree": 3, "disagree": 0}, "on_each_pair's_order": {"agree": 3, "disagree": 0}, "mean_difference": -0.0233, "mean_absolute_difference_as_percent_of_the_mean_size": 0.2, "mean_absolute_difference_in_changes_between_members_as_percent_of_their_mean_size": 3.4}, "r²SCAN-D4 against ωB97M-V": {"on_each_member's_sign": {"agree": 3, "disagree": 0}, "on_each_pair's_order": {"agree": 3, "disagree": 0}, "mean_difference": 0.163, "mean_absolute_difference_as_percent_of_the_mean_size": 1.1, "mean_absolute_difference_in_changes_between_members_as_percent_of_their_mean_size": 4.9}, "B2GP-PLYP-D3(BJ) against ωB97M-V": {"on_each_member's_sign": {"agree": 3, "disagree": 0}, "on_each_pair's_order": {"agree": 3, "disagree": 0}, "mean_difference": -0.143, "mean_absolute_difference_as_percent_of_the_mean_size": 1.0, "mean_absolute_difference_in_changes_between_members_as_percent_of_their_mean_size": 10.2}, "CCSD(T) against ωB97M-V": {"on_each_member's_sign": {"agree": 3, "disagree": 0}, "on_each_pair's_order": {"agree": 3, "disagree": 0}, "mean_difference": -0.0967, "mean_absolute_difference_as_percent_of_the_mean_size": 1.0, "mean_absolute_difference_in_changes_between_members_as_percent_of_their_mean_size": 18.0}}}, {"quantity": "the threshold at 0 K of dissociative attachment, with the electron on what remains, in eV", "methods_and_checks": ["A threshold is the least energy that an electron has to bring for the parts at rest, with no barrier or resonance calculated, and a negative one means that the step gives out energy. Single points in PySCF, in a triple-zeta basis with diffuse functions (quadruple zeta for CCSD(T)), on ωB97X-D3(BJ) structures, with a shared spin–orbit shift and, unless the value is vertical, zero-point energy. A member may never have been made. Each ion has the lowest form that any start reached. Other isomers weren't searched for, and may lie lower. Thresholds of attachment aren't checked against measurements."], "members": [{"member": "e⁻ + SO → S⁻ + O", "ωB97M-V": 3.27, "PBE0-D3(BJ)": 3.34, "r²SCAN-D4": 3.52, "B2GP-PLYP-D3(BJ)": 3.28, "CCSD(T)": 3.21}, {"member": "e⁻ + SOCl → SCl⁻ + O", "ωB97M-V": 2.29, "PBE0-D3(BJ)": 2.44, "r²SCAN-D4": 2.68, "B2GP-PLYP-D3(BJ)": 2.29, "CCSD(T)": 2.21}, {"member": "e⁻ + SOCl2 → SCl2⁻ + O", "ωB97M-V": 2.36, "PBE0-D3(BJ)": 2.28, "r²SCAN-D4": 2.41, "B2GP-PLYP-D3(BJ)": 2.23, "CCSD(T)": 2.31}], "agreement": {"margin": 0.05, "all methods": {"on_each_member's_sign": {"agree": 3, "disagree": 0}, "on_each_pair's_order": {"agree": 2, "disagree": 1}}, "PBE0-D3(BJ) against ωB97M-V": {"on_each_member's_sign": {"agree": 3, "disagree": 0}, "on_each_pair's_order": {"agree": 2, "disagree": 1}, "mean_difference": 0.0467, "mean_absolute_difference_as_percent_of_the_mean_size": 3.8, "mean_absolute_difference_in_changes_between_members_as_percent_of_their_mean_size": 23.5}, "r²SCAN-D4 against ωB97M-V": {"on_each_member's_sign": {"agree": 3, "disagree": 0}, "on_each_pair's_order": {"agree": 2, "disagree": 1}, "mean_difference": 0.23, "mean_absolute_difference_as_percent_of_the_mean_size": 8.7, "mean_absolute_difference_in_changes_between_members_as_percent_of_their_mean_size": 34.7}, "B2GP-PLYP-D3(BJ) against ωB97M-V": {"on_each_member's_sign": {"agree": 3, "disagree": 0}, "on_each_pair's_order": {"agree": 2, "disagree": 1}, "mean_difference": -0.04, "mean_absolute_difference_as_percent_of_the_mean_size": 1.8, "mean_absolute_difference_in_changes_between_members_as_percent_of_their_mean_size": 14.3}, "CCSD(T) against ωB97M-V": {"on_each_member's_sign": {"agree": 3, "disagree": 0}, "on_each_pair's_order": {"agree": 3, "disagree": 0}, "mean_difference": -0.0633, "mean_absolute_difference_as_percent_of_the_mean_size": 2.4, "mean_absolute_difference_in_changes_between_members_as_percent_of_their_mean_size": 3.1}}}]}